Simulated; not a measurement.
{"material": "amorphous Si₆₈Ca₂₆Mg₆ oxide", "family": "silicate glasses and oxynitrides", "design": {"base": "Si", "second": "Mg", "second_percent": 6, "third": "Ca", "third_percent": 26, "fourth": null, "fourth_percent": 0, "nitrogen": 0}, "nominal_atomic_percent": {"Ca": 9.7, "Mg": 2.24, "O": 62.69, "Si": 25.37}, "method": "One cell of this glass, which learned potentials quenched from the melt and DFT then relaxed. One cell's values scatter about the glass's. Springs kept the hot anions from pairing. So fast a quench leaves more disorder than a real glass has, and the composition may really crystallise or unmix. VASP then calculated the cells in r²SCAN+rVV10 at one k-point, without spin. A learned potential proposes how the ions follow a strain or a field, and directions in which it slides are pinned. That can leave one cell's modulus a fifth too high. The moduli are Voigt's averages, an upper bound. Neighbours are counted within 1.32 times the cation's usual distance to its three nearest anions, and their means are over the cations. The mean bond length averages each kind of bond's median. The formation energy is from the elements' crystals and molecules, with no correction. The electrons' responses are plain r²SCAN's. The spectrum is of independent electrons on a finer mesh, with the empty bands raised by HSE06's shift. Tauc's line is fitted where α is 30,000 to 200,000 per cm, and no gap is given where it ends well below the cells' lowest transitions. The index is at 633 nm, from ε∞ in a finite field, with that spectrum's dispersion.", "check_against_measurements": {"summary": "Against measurements on dense films and bulk glasses of oxides and oxynitrides, this method's mean error, and its root-mean-square error in a change, were: density 1% low and 5% (45 cases); Young's modulus 18% low and 21% (29 cases); index 1% high and 3% (34 cases); dielectric constant κ 3% low and 37% (76 cases); Tauc gap 13% low and 23% (31 cases, and 1 with no value). Over amorphous materials of all sorts, they were 1% high and 2% for 50 bond lengths, and 1% high and 13% for 53 coordination numbers. No formation energy or thermal conductivity was compared.", "properties": {"density": {"bar": "met", "least_change_taken_as_resolved": "12%"}, "Young's modulus": {"bar": "missed, with an error in a change of 21% (23% among films), against a bar of 11% and 64% for predicting no change", "least_change_taken_as_resolved": "26%"}, "refractive index": {"bar": "missed, with an error in a change of 4.1% among films, against a bar of 3.5% and 19% for predicting no change", "least_change_taken_as_resolved": "7%"}, "dielectric constant κ": {"bar": "missed, with an error in a change of 37% (45% among films), against a bar of 15% and 90% for predicting no change", "least_change_taken_as_resolved": "57%"}, "Tauc gap": {"bar": "missed, with an error in a change of 23%, against a bar of 9% and 39% for predicting no change", "least_change_taken_as_resolved": "26%"}, "mean bond length": {"bar": "missed, with an error in a change of 2.7% among films, against a bar of 2% and 22% for predicting no change", "least_change_taken_as_resolved": "4%"}, "mean coordination number": {"bar": "missed, with an error in a change of 13% (15% among films), against a bar of 10% and 69% for predicting no change", "least_change_taken_as_resolved": "17%"}}}, "atoms_in_the_cell": {"Ca": 10, "Mg": 2, "O": 62, "Si": 25}, "density_g_per_cm3": 2.439, "youngs_modulus_gpa": 57.148, "mean_coordination": 4.486, "mean_bond_length_angstrom": 1.895, "formation_energy_ev_per_atom": -3.084, "static_dielectric_constant": 5.745, "refractive_index": 1.538, "tauc_gap_ev": 6.763, "bulk_modulus_gpa": 43.75, "shear_modulus_gpa": 22.283, "electronic_dielectric_constant": 2.333, "hse06_gap_between_levels_at_gamma_ev": 5.561, "failures": [], "structure_from_the_learned_potential": {"cubic_cell_side_angstrom": 11.366, "positions_angstrom": {"Ca": [[3.377, 9.023, 7.17], [4.969, 5.574, 2.472], [3.135, 8.882, 1.559], [9.645, 10.6, 8.103], [3.681, 1.031, 9.465], [0.165, 7.657, 7.208], [7.036, 1.301, 6.66], [0.961, 9.132, 4.274], [4.161, 4.317, 8.248], [4.222, 0.019, 4.432]], "Mg": [[5.617, 3.183, 0.968], [1.456, 10.138, 9.785]], "O": [[5.81, 1.523, 4.648], [1.823, 3.731, 6.152], [1.951, 7.559, 6.005], [6.803, 2.285, 2.142], [0.458, 5.945, 1.764], [4.928, 7.574, 1.572], [2.26, 10.636, 5.567], [6.309, 9.484, 10.967], [0.475, 1.215, 0.897], [4.018, 3.661, 1.85], [2.833, 1.262, 2.034], [7.723, 3.185, 5.333], [8.873, 9.686, 0.198], [10.579, 3.591, 1.28], [1.701, 8.301, 9.038], [10.115, 4.69, 6.131], [6.573, 5.716, 5.862], [8.209, 1.282, 3.679], [0.11, 10.046, 6.864], [6.754, 8.27, 6.3], [6.225, 4.36, 9.452], [10.291, 2.252, 10.372], [7.179, 11.236, 1.405], [4.463, 3.951, 6.173], [10.201, 5.99, 8.289], [7.241, 8.733, 2.004], [8.592, 5.586, 4.286], [0.888, 1.309, 6.843], [6.117, 7.324, 3.839], [5.677, 2.025, 8.287], [9.624, 8.002, 9.708], [2.582, 2.634, 8.472], [10.715, 7.102, 5.092], [3.159, 2.703, 4.164], [5.096, 10.382, 6.385], [5.521, 8.993, 8.494], [2.298, 10.914, 8.198], [4.907, 9.722, 3.043], [9.017, 3.782, 8.504], [6.291, 4.998, 0.607], [10.95, 4.686, 3.755], [2.669, 7.81, 3.55], [6.151, 6.946, 10.065], [3.93, 8.415, 10.401], [1.476, 10.392, 2.316], [0.164, 3.592, 8.067], [6.403, 4.14, 3.654], [10.917, 10.206, 10.034], [3.246, 6.127, 9.115], [1.493, 3.561, 2.35], [11.073, 8.249, 0.566], [7.56, 10.49, 7.431], [4.38, 7.296, 5.723], [7.698, 2.296, 10.17], [8.363, 5.72, 10.373], [2.395, 11.032, 11.272], [9.274, 1.325, 1.223], [1.993, 7.114, 0.023], [10.99, 5.963, 10.688], [5.118, 2.288, 10.744], [3.039, 5.382, 4.458], [9.069, 1.268, 8.13]], "Si": [[2.716, 7.364, 9.901], [6.291, 9.609, 7.122], [7.39, 9.774, 0.792], [1.405, 2.771, 7.399], [0.448, 6.798, 0.426], [10.144, 5.641, 4.794], [9.7, 6.368, 9.801], [6.215, 2.681, 9.636], [2.949, 6.968, 4.884], [3.191, 3.917, 5.273], [5.985, 7.161, 5.449], [5.526, 8.419, 10.028], [6.9, 2.434, 3.926], [5.762, 8.433, 2.644], [7.36, 4.708, 4.86], [6.74, 5.505, 10.542], [9.078, 2.341, 9.288], [1.37, 11.112, 6.838], [10.531, 2.106, 0.603], [0.164, 4.43, 2.297], [2.891, 2.807, 2.561], [7.949, 1.114, 2.085], [10.229, 4.44, 7.685], [10.162, 9.079, 10.857], [1.738, 0.252, 1.297]]}}, "structure_relaxed_by_dft": {"cubic_cell_side_angstrom": 11.343, "positions_angstrom": {"Ca": [[3.358, 9.002, 7.149], [4.947, 5.564, 2.461], [3.131, 8.871, 1.543], [9.625, 10.585, 8.09], [3.694, 1.003, 9.435], [0.141, 7.659, 7.184], [7.03, 1.289, 6.635], [0.938, 9.132, 4.253], [4.157, 4.302, 8.228], [4.207, 0.012, 4.43]], "Mg": [[5.6, 3.167, 0.968], [1.463, 10.115, 9.758]], "O": [[5.79, 1.516, 4.638], [1.835, 3.744, 6.161], [1.94, 7.545, 5.999], [6.81, 2.297, 2.139], [0.466, 5.926, 1.765], [4.922, 7.559, 1.556], [2.253, 10.616, 5.543], [6.302, 9.473, 10.944], [0.488, 1.21, 0.886], [4.013, 3.643, 1.864], [2.833, 1.242, 2.044], [7.713, 3.179, 5.32], [8.872, 9.684, 0.223], [10.554, 3.581, 1.275], [1.69, 8.276, 9.012], [10.072, 4.675, 6.117], [6.564, 5.705, 5.876], [8.193, 1.264, 3.683], [0.107, 10.031, 6.852], [6.749, 8.259, 6.284], [6.216, 4.353, 9.426], [10.277, 2.246, 10.345], [7.146, 11.226, 1.4], [4.479, 3.949, 6.152], [10.168, 5.991, 8.267], [7.234, 8.718, 2.01], [8.562, 5.588, 4.272], [0.881, 1.319, 6.824], [6.096, 7.297, 3.832], [5.674, 2.019, 8.257], [9.597, 7.996, 9.703], [2.585, 2.62, 8.463], [10.695, 7.088, 5.082], [3.146, 2.683, 4.176], [5.076, 10.358, 6.367], [5.508, 8.976, 8.475], [2.299, 10.894, 8.173], [4.894, 9.7, 3.04], [8.986, 3.784, 8.493], [6.265, 4.979, 0.609], [10.914, 4.665, 3.751], [2.652, 7.796, 3.534], [6.131, 6.933, 10.042], [3.912, 8.419, 10.381], [1.467, 10.356, 2.302], [0.161, 3.597, 8.061], [6.377, 4.135, 3.653], [10.907, 10.199, 10.011], [3.287, 6.129, 9.076], [1.485, 3.538, 2.362], [11.076, 8.235, 0.561], [7.544, 10.477, 7.418], [4.364, 7.284, 5.711], [7.681, 2.284, 10.159], [8.346, 5.708, 10.367], [2.41, 10.996, 11.247], [9.267, 1.304, 1.225], [2.006, 7.072, 0.011], [10.971, 5.947, 10.66], [5.096, 2.286, 10.714], [3.03, 5.368, 4.444], [9.049, 1.276, 8.103]], "Si": [[2.718, 7.348, 9.869], [6.274, 9.592, 7.109], [7.378, 9.761, 0.797], [1.401, 2.772, 7.397], [0.459, 6.774, 0.422], [10.115, 5.631, 4.783], [9.676, 6.361, 9.784], [6.203, 2.674, 9.612], [2.933, 6.956, 4.871], [3.195, 3.912, 5.267], [5.97, 7.144, 5.444], [5.509, 8.408, 10.01], [6.884, 2.431, 3.92], [5.752, 8.412, 2.64], [7.339, 4.703, 4.857], [6.723, 5.497, 10.522], [9.058, 2.34, 9.271], [1.365, 11.098, 6.816], [10.517, 2.096, 0.6], [0.161, 4.414, 2.297], [2.882, 2.787, 2.57], [7.94, 1.109, 2.084], [10.199, 4.438, 7.671], [10.153, 9.074, 10.843], [1.741, 0.242, 1.289]]}}, "run_times": ["melt and quench on the learned potential PET-MAD-S 1.6 (with VASP's single points, to correct its pressure), 6 runs (99 to 102 atoms): 6,705 to 8,545 s each on 4 vCPUs (AMD EPYC).", "r²SCAN+rVV10 relaxation in VASP, 6 runs (99 to 102 atoms): 300 to 1,084 s each on 16 vCPUs (AMD EPYC, Intel Xeon).", "r²SCAN response to a field in VASP, 4 runs (99 to 102 atoms): 829 to 2,389 s each on 16 vCPUs (AMD EPYC).", "r²SCAN response to a field in VASP (again, by damped steps, as the Born charges had missed their sum rule), 3 runs (99 to 102 atoms): 1,823 to 2,683 s each on 16 vCPUs (AMD EPYC).", "r²SCAN+rVV10 force constants in VASP, 4 runs (99 to 102 atoms): 527 to 805 s each on 16 vCPUs (AMD EPYC, Intel Xeon).", "r²SCAN+rVV10 elastic constants in VASP, 5 runs (99 to 102 atoms): 878 to 1,058 s each on 16 vCPUs (AMD EPYC, Intel Xeon).", "HSE06 levels in VASP, 4 runs (99 to 102 atoms): 174 to 400 s each on 16 vCPUs (AMD EPYC, Intel Xeon).", "r²SCAN optical spectrum in VASP, 4 runs (99 to 102 atoms): 427 to 696 s each on 16 vCPUs (AMD EPYC, Intel Xeon).", "r²SCAN+rVV10 elastic constants in VASP, with no result: 1,236 s on 16 vCPUs (AMD EPYC)."]}